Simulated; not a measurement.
{"formula": "Ca2Al3Sn", "space_group": "R-3m", "property": "optical response and colour of a metal", "method": {"name": "r²SCAN", "program": "dft", "known_error": "In our tests on 21 metals, its reflectance near 633 nm missed the measured one by 4 percentage points in the median, but by 19 to 28 in copper, TiN and AuAl₂, and in an earlier test by 38 in VN."}, "notes": ["The spectrum is that of independent particles, without local fields or spin–orbit coupling. The free electrons' damping isn't calculated, but taken as 0.1 eV. The transitions between bands are smeared by 0.1 eV, and their lifetimes, which would smooth peaks and dips, are left out.", "A reflectance is a flat surface's at normal incidence, and the colour is that of its mirror reflection in daylight. They and ε are means over polarisations. The film is free-standing and has that mean ε, and the sunlight is AM1.5G. The sphere is far smaller than the wavelength, and a value for a range is a mean over photon energy. The dip is the lowest clear local minimum from 390 to 750 nm, and its place is only rough.", "The lowest plasmon is taken as the first energy at which ε₁ rises through zero with an ε₂ under 2, or under 5 if that zero is sharp. The strongest peak of energy loss can lie far higher. Over 8 eV ε₁ often grazes zero, so the plasmon can be many eV wide, and another zero could have counted. Its energy hasn't been tested against measurement."], "values": {"unscreened_plasma_energy_of_free_electrons_eV": 5.07, "least_unscreened_plasma_energy_over_polarisations_eV": 5.01, "polarisation_of_plasmon_and_onset": "none, as they are those of the mean ε", "lowest_plasmon_eV": 13.15, "interband_onset_eV": null, "reflectance_percent": {"450 nm": 55, "550 nm": 58, "633 nm": 62, "650 nm": 62}, "permittivity_at_633_nm": {"ε1": -7.9, "ε2": 18}, "dip_in_reflectance": {"wavelength_nm": 480, "reflectance_percent": 54}, "interband_ε2": {"0.5 eV": 50, "0.75 eV": 45, "1 eV": 36, "1.25 eV": 42, "1.5 eV": 30, "2 eV": 18, "3 eV": 16, "5 eV": 5.6}, "plasmonic_quality_−ε1/ε2_at_633_nm": 0.43, "colour_CIELAB": {"L*": 81, "a*": 2, "b*": 3, "C*": 3}, "sunlight_absorbed_by_an_opaque_piece_percent": 35, "daylight_through_a_10_nm_film_percent": 25, "width_of_hyperbolic_range_eV": 0.0, "absorption_of_a_small_sphere_in_water_um2_per_um3": {"400 to 700 nm": 15, "700 to 1350 nm": 4.4}, "mean_interband_ε2_from_800_to_2500_nm": 40}, "structure": {"cell": {"a": 5.584, "c": 15.037}, "sites": [["Ca", "6c", 0, 0, 0.3811], ["Al", "9d", 0.5, 0, 0.5], ["Sn", "3a", 0, 0, 0]], "relaxed_in": "r²SCAN", "starting_structure": "a calculated one from the Alexandria database"}, "ground_state": {"method": "r²SCAN", "program": "dft", "energy_above_hull_meV_per_atom": 32, "magnetic_order": "none"}, "notes_on_the_results": {"notes": ["The free electrons' plasma energy is 5.07 eV (5.0 across c and 5.2 along c). With the transitions between bands, the lowest plasmon lies at 13.15 eV, where the mean ε₁ rises through zero and ε₂, with the free electrons' part, is 0.11.", "Up to 8 eV, the mean ε₂ of the transitions between bands has a local peak of 43 at 1.2 eV. It is already over 1 at 0.3 eV, the lowest energy that is looked at, so no onset is given. A clear window, in which it stays under 1 just above the plasmon, is looked for only where the plasmon lies under 5 eV.", "At 633 nm, by axis, ε is −4.9 + 17i across c and −14 + 21i along c. Depending on the polarisation, it reflects 58% across c and 69% along c, a contrast of 12 points by the unrounded values.", "The absorption of a small sphere of it in water has no strong, clear peak between 0.5 and 5 eV, but rises to 84 μm² per μm³ by 5 eV. The sphere's plasmon needs ε₁ near −3.5 and a small ε₂.", "From 0.95 eV to 1.10 eV, ε₁ is negative for one polarisation and positive for another. But to count as hyperbolic it has to be larger in size than ε₂ in both, and no such range is 0.05 eV wide. Within that stretch it comes nearest at 1.00 eV, where ε is −7.0 + 31i across c and 4.6 + 53i along c."]}, "run_times": {"this_property": ["r²SCAN single point with independent-particle optics (6 atoms, 448 k-points, 72 bands, k·p interpolation between the k-points): 34 s on 4 vCPUs (AMD EPYC)."]}}